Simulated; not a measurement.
{"material": "Be₄B on 3C-SiC(110)", "family": "contacts to silicon carbide", "design": {"semiconductor": "3C-SiC", "face": "(110)", "contact": "Be4B"}, "name": "Be₄B on 3C-SiC(110)", "semiconductor": "3C-SiC", "semiconductor_face": "(110)", "contact": "Be4B", "contact_structure": "relaxed from COD 1511458", "contact_space_group": "P4/nmm", "spin": "none, so any magnetic order is left out", "terminating_element": null, "segregated_element": null, "method": "Periodic cells of alternating semiconductor and contact, each with two interfaces and its own orientation of the contact, which takes the strain. The learned potential PET-MAD chose each cell's endings and arrangement. Our DFT code then relaxed all but the semiconductor's middle in r²SCAN (PAW, 480 eV). A barrier joins r²SCAN's Fermi level to the bulk's HSE06 band edges through the electrostatic potential in that middle, with spin–orbit coupling in the valence edge. It and the interface energy are means of the cell's two interfaces. The interface energy is against the bulk semiconductor and the strained contact, whose strain energy is the learned potential's, at the chemical potentials given, which are in the middle of any range that is left free, and against the pure element for any added atoms. That with no reservoir has each cell at the potentials that favour it least, of those that the two crystals allow. A relaxation has settled once its forces are under 0.12 eV/Å and the next step promises under 0.03 eV, or once they are under 0.35 eV/Å and two steps have gained under 0.03 eV.", "check_against_measurements": {"summary": "This method failed its comparison with measurements on such contacts. Against 8 published barriers of cleanly laid or reacted contacts on bare 6H-SiC, it was 0.39 eV off (root mean square), and 0.18 eV too high on average. Seven more, on oxygen-covered 3C-SiC, were 0.71 eV too low. Over all 15, the difference between two contacts was 0.51 eV off, which is worse than the 0.41 eV of predicting none, and had the right sign in only 12 of 23 pairs that differ by 0.2 eV or more. Most compounds, and interface energies, are unchecked. The calculated gaps are 0.11 to 0.14 eV under the measured ones in Hara's thesis (Kyoto University). So these values are this method's, and aren't known to be a real contact's.", "properties": {}}, "notes": ["with one cell, the barrier is that of the arrangement found, and another search could give a different one", "every interface is clean and at 0 K; the search lets the outer 3 to 4 Å of each crystal mix, which for a reactive metal can take up most or all of the contact, as that may be only 11 Å thick", "the search is short and can miss the lowest arrangement, and the barriers have no image lowering or band bending", "the k-mesh is shifted to leave out the zone's centre, so states at a band's very edge aren't sampled; a negative barrier means that the Fermi level lies in the band, and its size is rough", "VASP supplied the band edges' small steps from the k-mesh to the true extrema, and the spin–orbit shift"], "electron_barrier_eV": 0.62, "hole_barrier_eV": 1.6, "hse06_band_gap_eV": 2.22, "interface_energy_J_per_m2": 2.36, "interface_energy_with_no_reservoir_J_per_m2": 2.36, "values_are": "means over the cells", "cells_without_a_result": 0, "barrier_standard_error_eV": 0.27, "barrier_standard_error_is": "from the 0.27 eV by which such a contact's cells usually scatter", "chemical_potentials_against_the_elements_eV": {"Si": -0.36, "C": -0.36, "Be": -0.01, "B": -0.04}, "cells": [{"contact_face": "(001)", "contact_strains_percent": [2.8, -3.1], "area_angstrom2": 67.0, "formula": "C65B30Be119Si65", "electron_barrier_eV": 0.62, "hole_barrier_eV": 1.6, "interface_energy_J_per_m2": 2.36, "rough_electron_barriers_at_the_semiconductors_upper_and_lower_faces_from_the_field_in_its_middle_eV": [0.76, 0.48], "k_mesh": [4, 4, 1], "largest_force_eV_per_angstrom": 0.096, "relaxation_settled": true, "thickest_mixed_layer_angstrom": 0.0, "contact_atoms": 149, "contact_atoms_over_3.6_angstrom_from_the_semiconductors": 114, "structure_from_the_learned_potential": {"lattice_angstrom": [[-6.157, 4.354, 0.0], [-3.079, -8.707, 0.0], [-3.105, -1.362, 38.12]], "species": ["Be", "Be", "Be", "Be", "Be", "Be", "Be", "Be", "Be", "Be", "Be", "Be", "B", "B", "B", "B", "B", "B", "Be", "Be", "Be", "Be", "Be", "Be", "Be", "Be", "Be", "Be", "Be", "C", "C", "Si", "C", "C", "Si", "C", "Si", "Si", "Si", "Si", "C", "Si", "Si", "C", "C", "Si", "Si", "C", "C", "C", "C", "Si", "C", "Si", "C", "C", "Si", "Si", "Si", "Si", "C", "Si", "C", "Si", "C", "Si", "C", "Si", "C", "Si", "C", "Si", "C", "Si", "C", "Si", "C", "Si", "C", "Si", "C", "Si", "C", "Si", "C", "Si", "C", "Si", "C", "Si", "C", "Si", "C", "Si", "C", "Si", "C", "Si", "C", "Si", "C", "Si", "C", "Si", "C", "Si", "C", "Si", "C", "Si", "C", "Si", "C", "Si", "C", "Si", "C", "Si", "C", "Si", "C", "Si", "C", "Si", "C", "Si", "C", "Si", "C", "Si", "C", "Si", "C", "Si", "C", "Si", "C", "Si", "C", "Si", "C", "Si", "C", "C", "C", "Si", "C", "Si", "Si", "C", "C", "Si", "C", "Si", "Si", "Si", "Si", "C", "C", "Be", "Be", "Be", "Be", "Be", "Be", "Be", "Be", "Be", "Be", "Be", "Be", "B", "B", "B", "B", "B", "B", "Be", "Be", "Be", "Be", "Be", "Be", "Be", "Be", "Be", "Be", "Be", "Be", "B", "B", "B", "B", "B", "B", "Be", "Be", "Be", "Be", "Be", "Be", "Be", "Be", "Be", "Be", "Be", "Be", "Be", "Be", "Be", "Be", "Be", "Be", "Be", "Be", "Be", "Be", "Be", "Be", "Be", "Be", "Be", "Be", "Be", "Be", "Be", "Be", "Be", "Be", "Be", "Be", "B", "B", "B", "B", "B", "B", "Be", "Be", "Be", "Be", "Be", "Be", "Be", "Be", "Be", "Be", "Be", "Be", "B", "B", "B", "B", "B", "B", "Be", "Be", "Be", "Be", "Be", "Be", "Be", "Be", "Be", "Be", "Be", "Be", "Be", "Be", "Be", "Be", "Be", "Be", "Be", "Be", "Be", "Be", "Be", "Be"], "cartesian_positions_angstrom": [[-3.12, -4.446, -13.983], [-6.998, -0.895, -13.96], [-6.048, -6.109, -13.927], [-3.823, -6.64, -13.946], [-7.663, -3.085, -13.774], [-5.42, -3.789, -13.686], [-1.601, -0.079, -13.671], [-3.702, 0.508, -13.672], [-2.396, -2.202, -13.538], [-5.445, 3.498, -13.47], [-4.557, -1.506, -13.517], [-6.098, 1.213, -13.42], [-1.627, -3.842, -13.02], [-4.584, -5.277, -12.992], [-4.47, 2.046, -12.93], [-3.1, -7.977, -12.91], [-6.187, -2.302, -12.905], [-3.066, -0.881, -12.092], [-2.78, -5.055, -12.074], [-6.639, -0.711, -12.0], [-6.276, -5.492, -11.989], [-4.603, 0.457, -11.724], [-1.126, -0.296, -11.658], [-4.074, -6.749, -11.661], [-7.79, -2.7, -11.625], [-4.704, -4.09, -11.586], [-1.843, -2.583, -11.535], [-4.903, -1.897, -11.395], [-5.235, 2.487, -11.223], [-4.555, -7.662, -10.144], [-4.672, -3.209, -10.074], [-3.061, 0.052, -10.072], [-4.648, 1.15, -10.019], [-7.706, -3.27, -9.97], [-6.245, -4.359, -9.977], [-1.551, -3.231, -9.952], [-3.06, -4.3, -9.954], [-6.177, 0.054, -9.94], [-9.148, -4.396, -9.876], [-4.597, -6.563, -8.545], [-3.091, -1.068, -8.53], [-4.63, -2.163, -8.51], [-7.698, -2.173, -8.488], [-3.092, -5.451, -8.481], [-6.139, -5.479, -8.475], [-4.611, 2.17, -8.457], [-1.549, -2.163, -8.453], [-6.162, -1.088, -8.455], [-6.152, 3.239, -8.376], [-4.616, -3.257, -6.958], [-4.615, -7.622, -6.961], [-3.08, 0.002, -6.948], [-7.691, -3.261, -6.929], [-6.15, -4.357, -6.938], [-4.616, 1.081, -6.923], [-1.552, -3.263, -6.918], [-3.085, -4.357, -6.931], [-6.163, 0.005, -6.916], [-3.071, -8.703, -6.892], [-4.618, -2.177, -5.398], [-6.155, -5.441, -5.394], [-4.616, 2.176, -5.385], [-6.157, -1.089, -5.386], [-1.542, -2.178, -5.382], [-3.082, -5.446, -5.393], [-4.62, -6.534, -5.402], [-3.078, -1.088, -5.401], [-7.694, -2.177, -5.388], [-6.157, 3.262, -5.37], [-3.079, 0.0, -3.848], [-4.618, -3.265, -3.848], [-6.157, -4.354, -3.848], [-4.618, 1.088, -3.848], [0.0, 0.0, -3.848], [-1.539, -3.265, -3.848], [-3.079, -4.354, -3.848], [-1.539, 1.088, -3.848], [-6.157, 0.0, -3.848], [-7.696, -3.265, -3.848], [-4.618, -6.531, -2.309], [-3.079, -1.088, -2.309], [-4.618, -2.177, -2.309], [-6.157, -5.442, -2.309], [-7.696, -2.177, -2.309], [-6.157, 3.265, -2.309], [-1.539, -2.177, -2.309], [-3.079, -5.442, -2.309], [-4.618, 2.177, -2.309], [-6.157, -1.088, -2.309], [-3.079, -4.354, -0.77], [-1.539, 1.088, -0.77], [-3.079, 0.0, -0.77], [-4.618, -3.265, -0.77], [-6.157, 0.0, -0.77], [-7.696, -3.265, -0.77], [0.0, 0.0, -0.77], [-1.539, -3.265, -0.77], [-6.157, -4.354, -0.77], [-4.618, 1.088, -0.77], [-1.539, -2.177, 0.77], [-3.079, -5.442, 0.77], [-4.618, -6.531, 0.77], [-3.079, -1.088, 0.77], [-4.618, 2.177, 0.77], [-6.157, -1.088, 0.77], [-7.696, -2.177, 0.77], [-6.157, 3.265, 0.77], [-4.618, -2.177, 0.77], [-6.157, -5.442, 0.77], [0.0, 0.0, 2.309], [-1.539, -3.265, 2.309], [-3.079, -4.354, 2.309], [-1.539, 1.088, 2.309], [-6.157, -4.354, 2.309], [-4.618, 1.088, 2.309], [-6.157, 0.0, 2.309], [-7.696, -3.265, 2.309], [-3.079, 0.0, 2.309], [-4.618, -3.265, 2.309], [-7.696, -2.177, 3.848], [-6.157, 3.265, 3.848], [-1.539, -2.177, 3.848], [-3.079, -5.442, 3.848], [-4.618, -2.177, 3.848], [-6.157, -5.442, 3.848], [-4.618, 2.177, 3.848], [-6.157, -1.088, 3.848], [-4.618, -6.531, 3.848], [-3.079, -1.088, 3.848], [-6.162, -0.003, 5.382], [-7.694, -3.256, 5.387], [0.007, 0.007, 5.376], [-1.545, -3.269, 5.373], [-3.079, -0.008, 5.402], [-4.617, -3.25, 5.42], [-6.15, -4.345, 5.389], [-4.614, 1.073, 5.366], [-3.087, -4.349, 5.387], [-1.541, 1.085, 5.415], [-4.603, 2.169, 6.878], [-6.149, 3.238, 6.873], [-1.54, -2.18, 6.915], [-6.138, -5.465, 6.916], [-3.096, -5.439, 6.926], [-6.168, -1.083, 6.932], [-7.706, -2.164, 6.948], [-3.079, -1.097, 6.977], [-4.604, -6.55, 6.991], [-4.638, -2.173, 7.0], [-4.59, 1.063, 8.389], [-7.721, -3.257, 8.416], [-9.156, -4.401, 8.403], [-1.563, -3.207, 8.425], [-6.189, 0.075, 8.42], [-3.067, -4.311, 8.431], [-6.246, -4.34, 8.427], [-3.054, 0.013, 8.501], [-4.656, -3.229, 8.586], [-4.565, -7.636, 8.58], [-4.696, 2.404, 9.398], [-4.843, -1.717, 9.92], [-3.984, -6.509, 10.007], [-1.953, -2.52, 10.023], [-7.728, -2.838, 10.144], [-1.492, 0.154, 10.192], [-4.566, 0.543, 10.226], [-5.114, -3.678, 10.304], [-6.198, -5.492, 10.462], [-6.697, -0.689, 10.506], [-5.738, 3.544, 10.55], [-2.896, -4.82, 10.603], [-3.141, -0.801, 10.699], [-4.582, 2.221, 11.261], [-6.186, -2.307, 11.278], [-3.086, -7.934, 11.306], [-4.613, -5.158, 11.356], [-1.619, -3.792, 11.42], [-2.341, -2.247, 12.216], [-6.191, 1.38, 12.198], [-4.696, -1.521, 12.254], [-3.831, 0.702, 12.282], [-3.835, -6.559, 12.383], [-7.701, -2.966, 12.407], [-5.447, -3.702, 12.418], [-1.434, 0.004, 12.4], [-6.122, -5.886, 12.478], [-6.967, -0.807, 12.499], [-5.343, 3.58, 12.506], [-3.133, -4.389, 12.539], [-5.371, -0.062, 13.584], [-3.875, -2.946, 13.62], [-2.304, -5.858, 13.71], [-6.946, -4.414, 13.69], [-2.316, 1.385, 13.617], [-0.787, -1.474, 13.593], [-6.163, 1.407, 14.45], [-4.636, -1.504, 14.505], [-3.101, -4.401, 14.602], [-7.701, -2.956, 14.592], [-6.156, -5.867, 14.578], [-1.558, -0.052, 14.546], [-6.91, -0.779, 14.585], [-5.403, -3.678, 14.578], [-3.859, -6.588, 14.571], [-5.42, 3.585, 14.589], [-3.854, 0.661, 14.498], [-2.32, -2.222, 14.477], [-5.374, -0.036, 15.777], [-3.851, -2.922, 15.788], [-2.313, -5.859, 15.81], [-6.941, -4.416, 15.808], [-2.336, 1.378, 15.797], [-0.802, -1.523, 15.783], [-1.536, -3.661, 16.05], [-6.157, -2.222, 16.071], [-4.633, -5.139, 16.07], [-3.106, -8.042, 16.077], [-4.636, 2.107, 16.052], [-3.09, -0.777, 16.049], [-6.165, 1.398, 17.315], [-4.616, -1.506, 17.292], [-3.084, -4.402, 17.288], [-7.711, -2.956, 17.284], [-6.175, -5.867, 17.3], [-1.562, -0.057, 17.304], [-6.939, -0.772, 17.286], [-5.404, -3.682, 17.291], [-3.852, -6.584, 17.305], [-5.394, 3.567, 17.297], [-3.868, 0.668, 17.306], [-2.321, -2.227, 17.302], [-1.545, -3.681, 18.24], [-6.168, -2.226, 18.226], [-4.63, -5.136, 18.234], [-3.097, -8.043, 18.243], [-4.63, 2.119, 18.254], [-3.091, -0.774, 18.25], [-6.942, -0.785, 19.414], [-5.395, -3.679, 19.407], [-3.864, -6.585, 19.45], [-5.403, 3.568, 19.42], [-3.862, 0.676, 19.442], [-2.323, -2.229, 19.426], [-6.173, 1.397, 19.47], [-4.63, -1.503, 19.418], [-3.086, -4.406, 19.452], [-7.712, -2.961, 19.421], [-6.162, -5.858, 19.462], [-1.556, -0.052, 19.447], [-5.404, -0.061, 20.645], [-3.853, -2.958, 20.561], [-2.331, -5.856, 20.613], [-6.935, -4.408, 20.595], [-2.313, 1.404, 20.672], [-0.788, -1.521, 20.631], [-6.181, 1.382, 21.632], [-4.592, -1.536, 21.494], [-3.113, -4.392, 21.604], [-7.708, -2.955, 21.496], [-6.184, -5.823, 21.624], [-1.546, -0.084, 21.554], [-6.984, -0.753, 21.531], [-5.365, -3.696, 21.522], [-3.837, -6.549, 21.639], [-5.401, 3.582, 21.554], [-3.874, 0.671, 21.603], [-2.338, -2.282, 21.574], [-5.399, -0.188, 22.78], [-3.924, -2.918, 22.91], [-2.224, -5.886, 22.866], [-6.962, -4.3, 22.837], [-2.314, 1.356, 22.749], [-0.8, -1.52, 22.822], [-1.672, -3.678, 23.171], [-6.166, -2.255, 22.997], [-4.612, -4.997, 23.114], [-3.042, -8.065, 23.1], [-4.681, 2.178, 23.028], [-3.061, -0.846, 23.109]]}, "structure_relaxed_in_r2scan": {"lattice_angstrom": [[-6.157, 4.354, 0.0], [-3.079, -8.707, 0.0], [-3.129, -1.364, 38.124]], "species": ["Be", "Be", "Be", "Be", "Be", "Be", "Be", "Be", "Be", "Be", "Be", "Be", "B", "B", "B", "B", "B", "B", "Be", "Be", "Be", "Be", "Be", "Be", "Be", "Be", "Be", "Be", "Be", "C", "C", "Si", "C", "C", "Si", "C", "Si", "Si", "Si", "Si", "C", "Si", "Si", "C", "C", "Si", "Si", "C", "C", "C", "C", "Si", "C", "Si", "C", "C", "Si", "Si", "Si", "Si", "C", "Si", "C", "Si", "C", "Si", "C", "Si", "C", "Si", "C", "Si", "C", "Si", "C", "Si", "C", "Si", "C", "Si", "C", "Si", "C", "Si", "C", "Si", "C", "Si", "C", "Si", "C", "Si", "C", "Si", "C", "Si", "C", "Si", "C", "Si", "C", "Si", "C", "Si", "C", "Si", "C", "Si", "C", "Si", "C", "Si", "C", "Si", "C", "Si", "C", "Si", "C", "Si", "C", "Si", "C", "Si", "C", "Si", "C", "Si", "C", "Si", "C", "Si", "C", "Si", "C", "Si", "C", "Si", "C", "Si", "C", "Si", "C", "C", "C", "Si", "C", "Si", "Si", "C", "C", "Si", "C", "Si", "Si", "Si", "Si", "C", "C", "Be", "Be", "Be", "Be", "Be", "Be", "Be", "Be", "Be", "Be", "Be", "Be", "B", "B", "B", "B", "B", "B", "Be", "Be", "Be", "Be", "Be", "Be", "Be", "Be", "Be", "Be", "Be", "Be", "B", "B", "B", "B", "B", "B", "Be", "Be", "Be", "Be", "Be", "Be", "Be", "Be", "Be", "Be", "Be", "Be", "Be", "Be", "Be", "Be", "Be", "Be", "Be", "Be", "Be", "Be", "Be", "Be", "Be", "Be", "Be", "Be", "Be", "Be", "Be", "Be", "Be", "Be", "Be", "Be", "B", "B", "B", "B", "B", "B", "Be", "Be", "Be", "Be", "Be", "Be", "Be", "Be", "Be", "Be", "Be", "Be", "B", "B", "B", "B", "B", "B", "Be", "Be", "Be", "Be", "Be", "Be", "Be", "Be", "Be", "Be", "Be", "Be", "Be", "Be", "Be", "Be", "Be", "Be", "Be", "Be", "Be", "Be", "Be", "Be"], "cartesian_positions_angstrom": [[-3.15, -4.394, -13.929], [-6.891, -0.865, -13.987], [-6.018, -6.111, -13.905], [-3.805, -6.634, -13.934], [-7.614, -3.124, -13.783], [-5.379, -3.787, -13.696], [-1.544, -0.058, -13.699], [-3.674, 0.501, -13.646], [-2.357, -2.19, -13.542], [-5.484, 3.478, -13.562], [-4.546, -1.522, -13.524], [-6.098, 1.234, -13.485], [-1.606, -3.852, -13.012], [-4.574, -5.284, -12.949], [-4.462, 2.054, -12.922], [-3.06, -7.983, -12.908], [-6.174, -2.3, -12.897], [-3.08, -0.881, -12.066], [-2.776, -5.011, -12.026], [-6.696, -0.746, -11.984], [-6.236, -5.508, -11.979], [-4.593, 0.465, -11.713], [-1.139, -0.255, -11.659], [-4.035, -6.776, -11.678], [-7.794, -2.675, -11.626], [-4.698, -4.072, -11.569], [-1.904, -2.595, -11.515], [-4.911, -1.914, -11.397], [-5.112, 2.503, -11.195], [-4.564, -7.663, -10.144], [-4.684, -3.21, -10.063], [-3.069, 0.045, -10.061], [-4.659, 1.136, -10.021], [-7.717, -3.275, -9.971], [-6.265, -4.37, -9.985], [-1.565, -3.212, -9.933], [-3.062, -4.288, -9.943], [-6.211, 0.053, -9.943], [-9.14, -4.421, -9.89], [-4.602, -6.563, -8.539], [-3.101, -1.065, -8.52], [-4.643, -2.161, -8.504], [-7.709, -2.178, -8.49], [-3.099, -5.45, -8.478], [-6.143, -5.482, -8.474], [-4.617, 2.166, -8.453], [-1.556, -2.156, -8.441], [-6.174, -1.086, -8.454], [-6.157, 3.236, -8.373], [-4.621, -3.259, -6.957], [-4.617, -7.626, -6.961], [-3.086, 0.004, -6.944], [-7.696, -3.263, -6.93], [-6.154, -4.359, -6.939], [-4.621, 1.082, -6.922], [-1.557, -3.263, -6.914], [-3.09, -4.357, -6.929], [-6.17, 0.007, -6.917], [-3.074, -8.706, -6.892], [-4.621, -2.177, -5.398], [-6.157, -5.441, -5.394], [-4.618, 2.178, -5.384], [-6.16, -1.088, -5.387], [-1.544, -2.178, -5.38], [-3.084, -5.446, -5.392], [-4.622, -6.534, -5.402], [-3.081, -1.088, -5.401], [-7.696, -2.179, -5.389], [-6.159, 3.262, -5.369], [-3.079, 0.0, -3.848], [-4.618, -3.265, -3.848], [-6.157, -4.354, -3.848], [-4.618, 1.088, -3.848], [0.0, 0.0, -3.848], [-1.539, -3.265, -3.848], [-3.079, -4.354, -3.848], [-1.539, 1.088, -3.848], [-6.157, 0.0, -3.848], [-7.696, -3.265, -3.848], [-4.618, -6.531, -2.309], [-3.079, -1.088, -2.309], [-4.618, -2.177, -2.309], [-6.157, -5.442, -2.309], [-7.696, -2.177, -2.309], [-6.157, 3.265, -2.309], [-1.539, -2.177, -2.309], [-3.079, -5.442, -2.309], [-4.618, 2.177, -2.309], [-6.157, -1.088, -2.309], [-3.079, -4.354, -0.77], [-1.539, 1.088, -0.77], [-3.079, 0.0, -0.77], [-4.618, -3.265, -0.77], [-6.157, 0.0, -0.77], [-7.696, -3.265, -0.77], [0.0, 0.0, -0.77], [-1.539, -3.265, -0.77], [-6.157, -4.354, -0.77], [-4.618, 1.088, -0.77], [-1.539, -2.177, 0.77], [-3.079, -5.442, 0.77], [-4.618, -6.531, 0.77], [-3.079, -1.088, 0.77], [-4.618, 2.177, 0.77], [-6.157, -1.088, 0.77], [-7.696, -2.177, 0.77], [-6.157, 3.265, 0.77], [-4.618, -2.177, 0.77], [-6.157, -5.442, 0.77], [0.0, 0.0, 2.309], [-1.539, -3.265, 2.309], [-3.079, -4.354, 2.309], [-1.539, 1.088, 2.309], [-6.157, -4.354, 2.309], [-4.618, 1.088, 2.309], [-6.157, 0.0, 2.309], [-7.696, -3.265, 2.309], [-3.079, 0.0, 2.309], [-4.618, -3.265, 2.309], [-7.696, -2.177, 3.848], [-6.157, 3.265, 3.848], [-1.539, -2.177, 3.848], [-3.079, -5.442, 3.848], [-4.618, -2.177, 3.848], [-6.157, -5.442, 3.848], [-4.618, 2.177, 3.848], [-6.157, -1.088, 3.848], [-4.618, -6.531, 3.848], [-3.079, -1.088, 3.848], [-6.163, -0.002, 5.384], [-7.693, -3.26, 5.384], [0.006, 0.003, 5.375], [-1.547, -3.268, 5.374], [-3.08, -0.005, 5.404], [-4.617, -3.252, 5.417], [-6.148, -4.348, 5.39], [-4.615, 1.076, 5.365], [-3.087, -4.352, 5.387], [-1.539, 1.081, 5.412], [-4.604, 2.167, 6.879], [-6.155, 3.237, 6.867], [-1.544, -2.175, 6.913], [-6.135, -5.47, 6.913], [-3.096, -5.448, 6.921], [-6.165, -1.085, 6.928], [-7.704, -2.168, 6.94], [-3.083, -1.093, 6.979], [-4.605, -6.556, 6.981], [-4.638, -2.178, 6.997], [-4.595, 1.075, 8.396], [-7.714, -3.25, 8.407], [-9.13, -4.415, 8.411], [-1.566, -3.208, 8.426], [-6.188, 0.07, 8.422], [-3.062, -4.329, 8.417], [-6.253, -4.35, 8.43], [-3.061, 0.013, 8.503], [-4.647, -3.241, 8.585], [-4.572, -7.636, 8.587], [-4.745, 2.423, 9.406], [-4.87, -1.745, 9.909], [-3.968, -6.524, 10.033], [-1.95, -2.55, 10.028], [-7.767, -2.786, 10.122], [-1.488, 0.191, 10.19], [-4.534, 0.577, 10.211], [-5.132, -3.706, 10.297], [-6.152, -5.577, 10.435], [-6.706, -0.695, 10.487], [-5.705, 3.596, 10.546], [-2.867, -4.846, 10.603], [-3.132, -0.811, 10.678], [-4.585, 2.234, 11.271], [-6.19, -2.313, 11.271], [-3.091, -7.9, 11.308], [-4.614, -5.16, 11.361], [-1.608, -3.805, 11.429], [-2.332, -2.264, 12.228], [-6.188, 1.368, 12.221], [-4.686, -1.529, 12.212], [-3.833, 0.731, 12.297], [-3.829, -6.549, 12.42], [-7.691, -2.968, 12.401], [-5.444, -3.693, 12.424], [-1.44, 0.033, 12.384], [-6.143, -5.869, 12.475], [-6.952, -0.836, 12.485], [-5.354, 3.607, 12.508], [-3.142, -4.381, 12.524], [-5.374, -0.052, 13.577], [-3.876, -2.954, 13.618], [-2.314, -5.857, 13.71], [-6.944, -4.409, 13.688], [-2.317, 1.404, 13.622], [-0.79, -1.475, 13.582], [-6.157, 1.412, 14.465], [-4.628, -1.496, 14.49], [-3.106, -4.399, 14.608], [-7.705, -2.956, 14.596], [-6.162, -5.864, 14.586], [-1.566, -0.051, 14.54], [-6.918, -0.772, 14.578], [-5.407, -3.678, 14.578], [-3.856, -6.586, 14.587], [-5.413, 3.584, 14.592], [-3.851, 0.662, 14.51], [-2.327, -2.211, 14.484], [-5.375, -0.037, 15.768], [-3.865, -2.915, 15.781], [-2.316, -5.855, 15.803], [-6.934, -4.408, 15.806], [-2.329, 1.379, 15.799], [-0.806, -1.518, 15.777], [-1.543, -3.658, 16.041], [-6.155, -2.219, 16.068], [-4.634, -5.129, 16.069], [-3.111, -8.037, 16.076], [-4.63, 2.108, 16.048], [-3.091, -0.777, 16.043], [-6.167, 1.4, 17.308], [-4.623, -1.496, 17.298], [-3.083, -4.397, 17.283], [-7.708, -2.955, 17.288], [-6.173, -5.864, 17.3], [-1.561, -0.054, 17.317], [-6.939, -0.768, 17.28], [-5.406, -3.677, 17.291], [-3.858, -6.58, 17.305], [-5.399, 3.571, 17.289], [-3.861, 0.672, 17.296], [-2.323, -2.223, 17.295], [-1.548, -3.675, 18.243], [-6.169, -2.221, 18.232], [-4.627, -5.129, 18.239], [-3.095, -8.036, 18.246], [-4.632, 2.122, 18.252], [-3.094, -0.774, 18.258], [-6.939, -0.776, 19.418], [-5.393, -3.682, 19.419], [-3.87, -6.581, 19.462], [-5.407, 3.57, 19.423], [-3.861, 0.68, 19.439], [-2.313, -2.229, 19.432], [-6.168, 1.404, 19.447], [-4.63, -1.5, 19.415], [-3.085, -4.409, 19.434], [-7.72, -2.958, 19.41], [-6.162, -5.855, 19.443], [-1.559, -0.048, 19.451], [-5.403, -0.052, 20.627], [-3.851, -2.954, 20.579], [-2.334, -5.851, 20.62], [-6.941, -4.409, 20.581], [-2.314, 1.411, 20.662], [-0.79, -1.511, 20.632], [-6.197, 1.376, 21.609], [-4.617, -1.526, 21.51], [-3.11, -4.395, 21.613], [-7.684, -2.946, 21.5], [-6.176, -5.814, 21.597], [-1.546, -0.066, 21.589], [-6.946, -0.789, 21.532], [-5.393, -3.665, 21.533], [-3.839, -6.561, 21.654], [-5.414, 3.604, 21.551], [-3.854, 0.654, 21.584], [-2.343, -2.246, 21.581], [-5.39, -0.156, 22.793], [-3.943, -2.916, 22.929], [-2.188, -5.877, 22.87], [-6.97, -4.295, 22.855], [-2.349, 1.404, 22.77], [-0.787, -1.534, 22.822], [-1.642, -3.68, 23.178], [-6.162, -2.239, 22.995], [-4.666, -5.013, 23.123], [-3.022, -8.077, 23.104], [-4.67, 2.162, 23.02], [-3.054, -0.809, 23.109]]}}], "run_times": ["structure search with the learned potential PET-MAD, 2 runs (279 to 282 atoms): 1,172 to 2,475 s each on 16 vCPUs (AMD EPYC, Intel Xeon).", "r²SCAN relaxation in our DFT code (279 atoms): 151 s on 16 vCPUs (Intel Xeon).", "r²SCAN single point in our DFT code (279 atoms): 1,085 s on 16 vCPUs (Intel Xeon)."]}